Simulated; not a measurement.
{"formula": "Rb2CeMnO4", "space_group": "P2/m", "property": "relaxed structure and formation energy", "method": {"name": "r²SCAN+U (U = 1 eV on Ce and 1.7 eV on Mn)", "program": "dft", "known_error": "On oxides and halides of Ce and uranium in our tests, it missed measured formation enthalpies by 0.04 eV per atom on average."}, "notes": ["A learned potential took the relaxation's first steps, and DFT finished it. No distortion of lower symmetry was looked for, except any that an order of spins or orbitals brings, so the crystal may be unstable against one.", "The hull is built from a list of measured and predicted phases of these elements, in the same method. Most of those were relaxed by a learned potential and then loosely by DFT, which in a few left the potential's cell as it was.", "The energies of the metals with a U, and of O₂, F₂ and Cl₂, each have a shift that is fitted to measured formation enthalpies.", "A label such as Rb1 counts that element's sites, in the structure's order.", "The formation energy is relative to bcc Rb, Ce's fitted energy, Mn's fitted energy and O₂'s fitted energy.", "Our list of phases has no other structure of this formula, so none was compared.", "Its gap is called direct or indirect in the zone of the magnetic cell, which is twice as large as the crystal's primitive cell and folds its bands.", "In our tests on oxides of divalent Mn or Ni, the gap in r²SCAN with a U was mostly too narrow, by up to 1.8 eV.", "r²SCAN+U can choose the wrong magnetic order, or give one to a crystal that really has none."], "values": {"formation_energy_eV_per_atom": -2.395, "energy_above_hull_meV_per_atom": 57, "band_gap_eV": 1.56, "gap_is_direct": true, "least_direct_gap_eV": 1.56, "density_g_per_cm3": 5.38, "volume_Å3_per_atom": 16.6, "magnetic_order": "antiferromagnetic", "kind_of_order_is_decided_in_this_method": true, "net_moment_μB_per_formula_unit": 0.0, "dimensions_of_bonding": 3, "is_polar": false, "nearest_neighbours_Å": {"Ce–O": 2.2, "Mn–O": 2.26, "Rb–O": 2.84}, "neighbours": {"Rb1": "6 O (2 at 2.84 and 4 at 2.89 Å)", "Rb2": "6 O at 2.89 Å", "Ce": "6 O (2 at 2.20 and 4 at 2.32 Å) [CeO₆ octahedron, angles 80 to 100°]", "Mn": "6 O (2 at 2.26 and 4 at 2.34 Å) [MnO₆ octahedron, angles 81 to 99°]", "O1": "1 Mn at 2.26 Å, 2 Ce at 2.32 Å and 3 Rb (1 at 2.84 and 2 at 2.89 Å)", "O2": "1 Ce at 2.20 Å, 2 Mn at 2.34 Å and 3 Rb at 2.89 Å"}, "shortest_distances_of_other_pairs_Å": {"Rb–Rb": 3.4, "Ce–Mn": 3.4, "Ce–Ce": 3.55, "Mn–Mn": 3.55, "Rb–Ce": 3.75, "Rb–Mn": 3.75}, "lowest_mixture_of_other_formulas": [{"formula": "Rb2CeO3", "space_group": "C2/m", "share_of_atoms": 0.75, "formation_energy_eV_per_atom": -2.612, "structure_is_from": "the Materials Project"}, {"formula": "MnO", "space_group": "Fm-3m", "share_of_atoms": 0.25, "formation_energy_eV_per_atom": -1.97, "structure_is_from": "the Materials Project"}], "energy_above_that_mixture_meV_per_atom": 57}, "structure": {"cell": {"a": 5.789, "b": 3.55, "c": 6.755, "beta": 106.96}, "sites": [["Rb", "1a", 0, 0, 0], ["Rb", "1e", 0.5, 0.5, 0], ["Ce", "1f", 0, 0.5, 0.5], ["Mn", "1g", 0.5, 0, 0.5], ["O", "2m", 0.2257, 0, 0.6789], ["O", "2n", 0.2653, 0.5, 0.3242]], "relaxed_in": "r²SCAN+U (U = 1 eV on Ce and 1.7 eV on Mn)", "before_relaxation": {"source": "a calculated one from the Alexandria database", "space_group": "P2/m", "cell": {"a": 5.86, "b": 3.584, "c": 6.806, "beta": 106.98}, "sites": [["Rb", "1a", 0, 0, 0], ["Rb", "1e", 0.5, 0.5, 0], ["Ce", "1f", 0, 0.5, 0.5], ["Mn", "1g", 0.5, 0, 0.5], ["O", "2m", 0.2233, 0, 0.6781], ["O", "2n", 0.2636, 0.5, 0.3243]]}}, "notes_on_the_results": {"notes": ["Through its 6 O, Ce shares edges with 2 Ce and 4 Mn. Through its 6 O, Mn shares edges with 4 Ce and 2 Mn. That count leaves out Rb.", "The relaxed crystal is itself among the listed phases, one from Alexandria.", "Occupations of the f and d shells' natural orbitals, out of 1 for each spin, with U = 1 eV on Ce and 1.7 eV on Mn: Ce, 0.16, 0.10, 0.08, 0.04 × 2, 0.03, 0.00 in both spins; Mn, majority 1.00 × 2, 0.99 × 3 and minority 0.09, 0.08, 0.03 × 2, 0.02."]}, "run_times": {"relaxation_and_ground_state": ["The learned potential PET-OMat, first guess at the structure, which DFT may not use (8 atoms): 19 s on 4 vCPUs (AMD EPYC).", "r²SCAN+U single point, 14 runs (spin-polarised): from 11 s (8 atoms, 72 k-points) to 66 s (8 atoms, 280 k-points) on 4 vCPUs (Intel Xeon), summing to 4.7 min.", "r²SCAN+U single point, 3 runs (spin-polarised): from 10 s (32 atoms, 20 k-points, light settings) to 27 s (16 atoms, 140 k-points) on 16 vCPUs (Intel Xeon), summing to 52 s.", "r²SCAN+U relaxation (8 atoms, 72 k-points, spin-polarised, 6 steps): 72 s on 4 vCPUs (Intel Xeon 6975P-C).", "r²SCAN+U single point with band energies, 2 runs (16 atoms, 140 k-points, spin-polarised): 31 s (bands at 20 k-points) and 74 s (bands at 84 k-points) on 16 vCPUs (Intel Xeon).", "Together these used 67 vCPU-minutes."]}}